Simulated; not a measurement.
{"formula": "CaCoRuSi2", "space_group": "I-4m2", "property": "orbital make-up of the electronic states", "method": {"name": "r²SCAN, with Löwdin's projections of the states", "program": "our DFT code", "known_error": "In our tests on 61 crystals, our DFT code and VASP agreed within 0.05 eV on a centre and 1 point on a share nine times in ten, but another choice of orbitals often changes a share by 10 to 60% of itself, and typically moves a centre by 0.1 eV, or by 0.3 for an early metal's d and 0.7 for a metal's p."}, "notes": ["Our DFT code projects the states on free atoms' orbitals, made orthogonal by Löwdin's method, and our own script averages over energy, so counts and shares are approximate.", "A shell's centre is the mean energy of the middle 80% of its filled states, over all its element's atoms, and its marks are the means around their 10% and 90% points. Its count includes its share of the bonds, so a formally empty shell has one too.", "Energies are from the Fermi level, and states are counted down to −12 eV, or −17 for Si 3p. A shell may have gaps between its marks, so its centre is a mean and needn't be a level. Weight in a distant band can pull a mark far out, and the centre too.", "Densities of states are of both spins, and are converged to about 5%, except beside narrow peaks and in dips. Those at the Fermi level are averaged over about 0.1 eV, so beside a steep edge they take in its tail.", "The rest of the states lies in shells that aren't named, such as most elements' outer s, or in no orbital, as between the atoms. Most metals' empty p shells aren't projected on, so their neighbours' counts and shares take in part of that weight.", "The empty d shell of Ca is projected on for the shares, and not for the counts.", "The d shell of Ca is wide enough to take in part of the neighbours' states, so its weight at the Fermi level can be too high.", "The remaining notes are on the crystal's structure and ground state.", "r²SCAN puts the magnetic metals Cr, Fe and Co too low in energy beside many of their compounds, so one that has been made can seem unstable, most of all where that element is among its competing phases."], "values": {"filled_shells": {"Co 3d": {"electrons_per_atom": 8.1, "centre_eV": -1.58, "lower_mark_eV": -3.3, "upper_mark_eV": -0.7}, "Ru 4d": {"electrons_per_atom": 7.7, "centre_eV": -2.71, "lower_mark_eV": -5.1, "upper_mark_eV": -0.8}, "Si 3p": {"electrons_per_atom": 3.0, "centre_eV": -3.38, "lower_mark_eV": -5.8, "upper_mark_eV": -1.3}}, "states_at_the_fermi_level_per_eV_per_atom": 0.55, "mean_states_per_eV_per_atom_in_ranges_from_the_fermi_level": {"−1.5 to 0 eV": 1.01, "−0.3 to 0 eV": 0.59, "0 to 0.3 eV": 0.39, "0 to 1.5 eV": 0.44}, "shares_at_the_fermi_level_percent": {"Co 3d": 27, "Ru 4d": 25, "Si 3p": 20, "Ca 3d": 16, "the rest": 13}, "states_at_the_fermi_level_per_eV_per_atom_of_its_element": {"Ca 3d": 0.43, "Co 3d": 0.74, "Ru 4d": 0.68, "Si 3p": 0.27}}, "structure": {"cell": {"a": 4.028, "c": 9.8}, "sites": [["Ca", "2a", 0, 0, 0], ["Co", "2c", 0, 0.5, 0.25], ["Ru", "2d", 0, 0.5, 0.75], ["Si", "4e", 0, 0, 0.3661]], "relaxed_in": "r²SCAN", "starting_structure": "a calculated one from the Open Quantum Materials Database"}, "ground_state": {"method": "r²SCAN", "program": "our DFT code", "energy_above_hull_meV_per_atom": 12, "magnetic_order": "none"}, "notes_on_the_results": {"notes": ["Within 1.5 eV of the Fermi level the density of states, per eV and atom and averaged over about 0.1 eV, is highest (1.67) at −1.20 eV. It stays above half of that from −2.12 to −0.68 eV, which reaches beyond those 1.5 eV. Within 1.5 eV of the Fermi level it is lowest (0.30) at +0.55 eV."]}, "run_times": {"this_property": ["Our DFT code, r²SCAN single point with density of states, 2 runs (5 atoms, 10×10×10 k-mesh, 18×18×18 k-mesh for the density of states): 48 to 52 s each on 4 vCPUs (AMD EPYC).", "Of these, the runs added for the analysis of the shells (methods run: r²SCAN) used 3.5 vCPU-minutes.", "Of these, the runs added for the analysis of the Fermi level (methods run: r²SCAN) used 3.2 vCPU-minutes.", "A calculation may also rest on runs that weren't added for it."]}}